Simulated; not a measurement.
{"formula": "Li2SnS3", "space_group": "C2/c", "property": "elastic stiffness", "method": {"name": "r²SCAN, from the stresses under strains of about 1% with the atoms relaxed, at 0 K", "program": "dft", "known_error": "In our tests of r²SCAN on semiconductors and insulators without moments, the bulk modulus was typically 6% from the measured one (167 crystals), and the shear modulus 4%, mostly too high (57)."}, "notes": ["The constants are the independent ones, in Voigt's notation, with x along a and y in the plane of a and b.", "The first three moduli are a polycrystal's, as Hill's means of Reuss's and Voigt's bounds, and they give the sound speeds and the Debye temperature. The hydrostatic bulk modulus is a single crystal's, in the limit of zero pressure. The minimum conductivity is Cahill's estimate of what vibrations alone would carry in the same solid fully disordered, at high temperature, and isn't the crystal's.", "An elastically stable crystal can still have unstable vibrations.", "The values leave out spin–orbit coupling.", "The remaining notes are on the crystal's structure and ground state.", "The crystal lies 8 meV per atom above another structure of this formula, one built by analogy with a form of Li₂SnSe₃, in space group Cc.", "A real form can lie above another if it is made at high pressure or temperature. DFT can also misrank two forms, as r²SCAN puts rutile above anatase, and hcp Co above bcc.", "The gap in r²SCAN is typically 20 to 30% too narrow, by our tests."], "structure": {"cell": {"a": 6.42, "b": 11.128, "c": 12.447, "beta": 99.88}, "sites": [["Li", "4c", 0.25, 0.25, 0], ["Li", "4e", 0, 0.5827, 0.25], ["Li", "8f", 0.2432, 0.0852, 0.5], ["Sn", "4e", 0, 0.2501, 0.25], ["Sn", "4e", 0, 0.9165, 0.25], ["S", "8f", 0.1119, 0.0828, 0.1306], ["S", "8f", 0.1346, 0.4079, 0.1287], ["S", "8f", 0.1351, 0.2424, 0.6305]], "relaxed_in": "r²SCAN", "starting_structure": "a measured one from the Crystallography Open Database"}, "values": {"bulk_modulus_GPa": 45.8, "shear_modulus_GPa": 33.2, "young_modulus_GPa": 80.2, "poisson_ratio": 0.21, "elastically_stable": true, "elastic_constants_GPa": {"C11": 105, "C12": 27.6, "C13": 16.1, "C22": 105, "C23": 16.7, "C33": 85.4, "C44": 27.6, "C55": 25.4, "C66": 39.2, "C15": -4.4, "C25": 4.2, "C35": -0.3, "C46": 3.8}, "density_g_per_cm3": 3.47, "hydrostatic_bulk_modulus_GPa": 45.4, "bulk_modulus_bounds_GPa": [45.4, 46.2], "shear_modulus_bounds_GPa": [32.3, 34.1], "universal_anisotropy_index": 0.31, "bulk_over_shear_modulus": 1.38, "young_moduli_along_x_y_z_GPa": [95.4, 94.3, 81.3], "linear_compressibilities_along_x_y_z_per_TPa": [6.4, 6.39, 9.25], "longitudinal_sound_speed_km_per_s": 5.09, "transverse_sound_speed_km_per_s": 3.09, "mean_sound_speed_km_per_s": 3.42, "debye_temperature_K": 386, "minimum_lattice_thermal_conductivity_W_per_m_K": 0.91}, "measured": ["Measured: density 3.507 g/cm³ (monoclinic, X-ray density)."], "ground_state": {"method": "r²SCAN", "program": "dft", "energy_above_hull_meV_per_atom": 8, "magnetic_order": "none"}, "run_times": {"this_property": ["r²SCAN relaxation in a fixed cell for the elastic constants, 9 runs (24 atoms, 50 k-points): from 13 s (3 steps) to 30 s (6 steps) on 16 vCPUs (AMD EPYC), summing to 3.2 min."]}}